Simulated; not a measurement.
{"material": "amorphous Hf₀.₅Sc₀.₅O₁.₀₇N₀.₄₆ on GaN", "family": "amorphous insulators on GaN and silicon carbide", "design": {"channel": "GaN", "host": "Sc", "guest": "Hf", "share": 0.5, "nitrogen": 0.3}, "what": "one cell of amorphous Hf₀.₅Sc₀.₅O₁.₀₇N₀.₄₆", "formula": "Hf21Sc21N19O45", "method": "Quenched from the melt with the learned potential PET-MAD, which also gave the vibrations, and relaxed with its cell in r²SCAN (our DFT code). The gap with vibrations is from one snapshot, so its difference from the gap at rest is noisy. A gap is at Γ. It passes over one filled level for every 20 anions, and up to as many empty ones that are spread over fewer than ten atoms. The optical permittivity is from r²SCAN in VASP.", "check_against_measurements": {"summary": "Barriers for holes were compared with 18 photoemission values from three groups, mostly of simple oxides on GaN. A change of insulator within one group's values was 0.63 eV off, against 1.03 eV for predicting no change, but among the metal oxides alone it was hardly better than predicting no change. Barriers for electrons failed the same check (1.6 eV off, no better than no change), and oxynitrides, the interface's own dipole and the other properties are unchecked.", "properties": {"barrier for holes": {"bar": "missed, with an error in a change of 0.63 eV, where 0.5 was allowed and predicting no change gives 1.03", "least_change_taken_as_resolved": "0.65 eV"}}, "failed": {"barrier for electrons": "an error in a change of 1.63 eV, against a bar of 0.50 and 1.60 for predicting no change"}}, "known_limit": "Against 12 measured cases on GaN and SiC, ten of this method's conduction edges were within about 0.8 eV, as often high as low. MgO's was about 3 eV too low, and that of an oxide of Al and Ti 1.5 eV too high. So a change in the barrier for electrons between insulators was no better than predicting none.", "caveats": ["By our own rule, a cell is partly crystallised if its cations' strongest Bragg peak is over half a perfect crystal's. Glassy ones have 0.15 to 0.4 of it, and some lie between.", "The hybrid's gaps of these glasses can miss those of real films by about 2 eV either way. Silica's is 9.9 eV against a measured 8.9 (Afanas'ev and Stesmans, 2000), and MgO's barriers on GaN are 2.3 eV for holes and 0.1 for electrons, against a measured 1.2 and 2.8 (Supardan and colleagues, 2019)."], "quench_ps": 13.8, "partly_crystallised": false, "density_g_cm3": 6.882, "optical_permittivity_zz": 5.18, "gap_ev": {"r2scan": 3.038, "hse06": 3.89, "dielectric_dependent_pbe0": 4.174, "dielectric_dependent_pbe0_with_vibrations": 4.097}, "cations": {"Hf": {"anions_around": 6.0, "median_bond_angstrom": 2.127}, "Sc": {"anions_around": 5.857, "median_bond_angstrom": 2.133}}, "largest_force_left_ev_angstrom": 0.027, "structure_from_learned_potential": {"lattice_angstrom": [[11.097, 0.0, 0.0], [0.0, 11.097, 0.0], [0.0, 0.0, 11.097]], "sites_fractional": [["Hf", 0.7622, 0.7518, 0.3031], ["O", 0.3708, 0.1479, 0.6614], ["O", 0.6354, 0.5462, 0.9464], ["Hf", 0.2164, 0.1753, 0.5477], ["Sc", 0.3762, 0.4119, 0.4461], ["O", 0.8154, 0.3159, 0.0152], ["N", 0.9075, 0.5541, 0.0475], ["Sc", 0.4271, 0.92, 0.352], ["O", 0.9177, 0.6711, 0.3051], ["O", 0.7348, 0.7259, 0.1214], ["O", 0.1217, 0.0499, 0.1729], ["O", 0.1079, 0.129, 0.9044], ["O", 0.385, 0.9223, 0.7494], ["N", 0.842, 0.1348, 0.7984], ["Sc", 0.6488, 0.8998, 0.0967], ["Hf", 0.9284, 0.2284, 0.4328], ["Sc", 0.8153, 0.4699, 0.9115], ["O", 0.9286, 0.2589, 0.6122], ["Hf", 0.2582, 0.0509, 0.8007], ["Sc", 0.6452, 0.7109, 0.8298], ["N", 0.7357, 0.2359, 0.4591], ["Hf", 0.5517, 0.9873, 0.7924], ["Hf", 0.7681, 0.1549, 0.9668], ["Sc", 0.436, 0.5343, 0.9641], ["O", 0.3758, 0.0188, 0.1894], ["O", 0.5732, 0.3318, 0.6541], ["O", 0.527, 0.4991, 0.4942], ["Sc", 0.9657, 0.9992, 0.2685], ["N", 0.4978, 0.9493, 0.9843], ["O", 0.3273, 0.5267, 0.3223], ["N", 0.2337, 0.9034, 0.9335], ["O", 0.003, 0.8331, 0.131], ["Hf", 0.2813, 0.7635, 0.8013], ["Hf", 0.0858, 0.5102, 0.0083], ["N", 0.6208, 0.0905, 0.6497], ["Sc", 0.0553, 0.9295, 0.5474], ["O", 0.4927, 0.5076, 0.1341], ["N", 0.9843, 0.8431, 0.8851], ["N", 0.5893, 0.9979, 0.4176], ["Sc", 0.4744, 0.2508, 0.7793], ["Hf", 0.0576, 0.9651, 0.0023], ["O", 0.7375, 0.4078, 0.2346], ["Hf", 0.7161, 0.9477, 0.5544], ["Hf", 0.4333, 0.6498, 0.2367], ["Sc", 0.6535, 0.3968, 0.399], ["Sc", 0.5011, 0.1415, 0.5079], ["O", 0.4989, 0.2856, 0.3939], ["Hf", 0.7382, 0.2372, 0.6547], ["N", 0.6678, 0.8694, 0.7247], ["O", 0.6295, 0.6256, 0.6657], ["Sc", 0.952, 0.5488, 0.4346], ["Sc", 0.0136, 0.722, 0.7386], ["Hf", 0.3562, 0.8672, 0.0766], ["O", 0.0792, 0.1143, 0.431], ["Hf", 0.015, 0.2429, 0.7735], ["O", 0.3359, 0.2336, 0.1395], ["N", 0.8324, 0.6495, 0.8223], ["O", 0.1351, 0.0507, 0.6624], ["O", 0.0145, 0.3978, 0.8632], ["O", 0.5112, 0.8282, 0.202], ["N", 0.5908, 0.1641, 0.9002], ["O", 0.4167, 0.4157, 0.8163], ["N", 0.8822, 0.1739, 0.2528], ["N", 0.3309, 0.0659, 0.4289], ["N", 0.9853, 0.3885, 0.3521], ["O", 0.3811, 0.6899, 0.0505], ["N", 0.1744, 0.2901, 0.6918], ["O", 0.438, 0.6615, 0.8121], ["O", 0.0557, 0.8744, 0.3756], ["Sc", 0.226, 0.452, 0.7601], ["N", 0.1772, 0.7837, 0.6471], ["O", 0.7786, 0.9286, 0.2455], ["Sc", 0.1568, 0.4433, 0.2786], ["Sc", 0.2578, 0.6682, 0.515], ["O", 0.6394, 0.0992, 0.1397], ["O", 0.7251, 0.7805, 0.4792], ["Sc", 0.8427, 0.9348, 0.8049], ["O", 0.8873, 0.0316, 0.0259], ["O", 0.7351, 0.8506, 0.942], ["O", 0.1456, 0.5933, 0.1569], ["O", 0.2534, 0.4348, 0.9571], ["O", 0.1246, 0.6143, 0.3995], ["O", 0.235, 0.2962, 0.3892], ["O", 0.7847, 0.4015, 0.7424], ["Hf", 0.7153, 0.0994, 0.3159], ["Hf", 0.101, 0.7382, 0.2606], ["O", 0.2764, 0.7956, 0.2417], ["N", 0.087, 0.3557, 0.1211], ["Sc", 0.2128, 0.2679, 0.0127], ["N", 0.6148, 0.6323, 0.3034], ["Hf", 0.8776, 0.7339, 0.9977], ["O", 0.9143, 0.8776, 0.644], ["Hf", 0.2524, 0.1353, 0.2749], ["Hf", 0.4767, 0.1234, 0.0487], ["Sc", 0.6702, 0.5439, 0.1385], ["Hf", 0.906, 0.3432, 0.1817], ["N", 0.3122, 0.5197, 0.6056], ["O", 0.7768, 0.514, 0.484], ["O", 0.9709, 0.5933, 0.6116], ["O", 0.3478, 0.168, 0.9092], ["Hf", 0.7997, 0.5564, 0.6594], ["O", 0.8522, 0.0263, 0.4487], ["O", 0.1528, 0.6272, 0.8478], ["Sc", 0.5791, 0.6693, 0.482], ["Sc", 0.4866, 0.5083, 0.6785], ["O", 0.4179, 0.7455, 0.4359]]}, "structure_after_r2scan": {"lattice_angstrom": [[10.95, -0.075, -0.0], [-0.075, 11.225, -0.045], [-0.0, -0.045, 11.147]], "sites_fractional": [["Hf", 0.7579, 0.7597, 0.3013], ["O", 0.3791, 0.1401, 0.6616], ["O", 0.6313, 0.5462, 0.9491], ["Hf", 0.2168, 0.1685, 0.5448], ["Sc", 0.3747, 0.4111, 0.4464], ["O", 0.8233, 0.3158, 0.0092], ["N", 0.9079, 0.5537, 0.0462], ["Sc", 0.4275, 0.9214, 0.3531], ["O", 0.9116, 0.6746, 0.3051], ["O", 0.7339, 0.725, 0.1231], ["O", 0.1202, 0.0472, 0.1714], ["O", 0.1026, 0.1247, 0.904], ["O", 0.3793, 0.923, 0.749], ["N", 0.8421, 0.1384, 0.7972], ["Sc", 0.6508, 0.9008, 0.0929], ["Hf", 0.9297, 0.2332, 0.4299], ["Sc", 0.8032, 0.4729, 0.9149], ["O", 0.9385, 0.2593, 0.6094], ["Hf", 0.2537, 0.0566, 0.7988], ["Sc", 0.6415, 0.7135, 0.8262], ["N", 0.7367, 0.2375, 0.4576], ["Hf", 0.5472, 0.9925, 0.7854], ["Hf", 0.7676, 0.1575, 0.9648], ["Sc", 0.4328, 0.5391, 0.9648], ["O", 0.3753, 0.0199, 0.191], ["O", 0.5749, 0.3304, 0.6549], ["O", 0.5275, 0.4981, 0.4948], ["Sc", 0.9723, 0.0047, 0.2838], ["N", 0.4986, 0.952, 0.9822], ["O", 0.3268, 0.5314, 0.3306], ["N", 0.2326, 0.9072, 0.9345], ["O", 0.0033, 0.8292, 0.1286], ["Hf", 0.2842, 0.7673, 0.8052], ["Hf", 0.0893, 0.512, 0.0117], ["N", 0.6293, 0.0893, 0.6455], ["Sc", 0.0634, 0.9053, 0.5592], ["O", 0.4842, 0.5147, 0.1355], ["N", 0.9857, 0.8383, 0.8837], ["N", 0.5914, 0.9987, 0.4163], ["Sc", 0.4709, 0.2537, 0.7811], ["Hf", 0.0563, 0.9634, 0.0037], ["O", 0.7319, 0.4078, 0.2302], ["Hf", 0.7252, 0.9471, 0.5573], ["Hf", 0.4267, 0.655, 0.2371], ["Sc", 0.6527, 0.3959, 0.398], ["Sc", 0.5071, 0.1434, 0.5077], ["O", 0.497, 0.286, 0.3951], ["Hf", 0.7415, 0.2379, 0.6526], ["N", 0.6632, 0.8722, 0.7267], ["O", 0.6304, 0.6249, 0.6646], ["Sc", 0.9463, 0.553, 0.4323], ["Sc", 0.0175, 0.7062, 0.7514], ["Hf", 0.3552, 0.8706, 0.077], ["O", 0.0833, 0.1196, 0.4138], ["Hf", 0.014, 0.2422, 0.7754], ["O", 0.3355, 0.2322, 0.1389], ["N", 0.8321, 0.6436, 0.8226], ["O", 0.1386, 0.0412, 0.6524], ["O", 0.0374, 0.3982, 0.8567], ["O", 0.5143, 0.8319, 0.2019], ["N", 0.5905, 0.1669, 0.8985], ["O", 0.4172, 0.418, 0.8158], ["N", 0.8844, 0.1763, 0.248], ["N", 0.3321, 0.0688, 0.429], ["N", 0.9822, 0.393, 0.3505], ["O", 0.3791, 0.6962, 0.0472], ["N", 0.1876, 0.2703, 0.7053], ["O", 0.4389, 0.6648, 0.8111], ["O", 0.0589, 0.8724, 0.3808], ["Sc", 0.2253, 0.4413, 0.765], ["N", 0.1758, 0.7759, 0.6507], ["O", 0.7811, 0.932, 0.2419], ["Sc", 0.156, 0.4459, 0.2814], ["Sc", 0.2571, 0.6603, 0.5157], ["O", 0.6408, 0.1011, 0.1368], ["O", 0.7226, 0.7832, 0.4774], ["Sc", 0.8437, 0.9361, 0.812], ["O", 0.8764, 0.02, 0.0066], ["O", 0.733, 0.8383, 0.9403], ["O", 0.1493, 0.5942, 0.1604], ["O", 0.2602, 0.4371, 0.9635], ["O", 0.1211, 0.6164, 0.3986], ["O", 0.2339, 0.2972, 0.3903], ["O", 0.7914, 0.3987, 0.7458], ["Hf", 0.7153, 0.0979, 0.3136], ["Hf", 0.0976, 0.7389, 0.2606], ["O", 0.2765, 0.7959, 0.2426], ["N", 0.0876, 0.3589, 0.1213], ["Sc", 0.2131, 0.2706, 0.0131], ["N", 0.6108, 0.6355, 0.304], ["Hf", 0.8774, 0.7319, 0.9994], ["O", 0.9041, 0.8911, 0.6416], ["Hf", 0.2515, 0.1359, 0.2749], ["Hf", 0.4766, 0.1237, 0.0478], ["Sc", 0.6654, 0.5475, 0.1433], ["Hf", 0.9034, 0.3435, 0.1804], ["N", 0.3077, 0.512, 0.6069], ["O", 0.7732, 0.5121, 0.4854], ["O", 0.9679, 0.5968, 0.6097], ["O", 0.3474, 0.1689, 0.9095], ["Hf", 0.7993, 0.5514, 0.6612], ["O", 0.853, 0.0325, 0.4417], ["O", 0.1554, 0.6271, 0.8534], ["Sc", 0.5772, 0.669, 0.4826], ["Sc", 0.4864, 0.5055, 0.6768], ["O", 0.4153, 0.7461, 0.4388]]}, "run_times": ["r²SCAN and HSE06 on the channel's crystal in our DFT code (4 atoms): 11 s on 16 vCPUs (Intel Xeon).", "melt, quench and vibrations of the glass with PET-MAD, 6 runs (106 atoms): 1,974 to 2,204 s each on 4 vCPUs (AMD EPYC).", "r²SCAN relaxation of the glass in our DFT code, 6 runs (106 atoms): 288 to 618 s each on 16 vCPUs (Intel Xeon).", "levels of the glass in our DFT code, once with HSE06 and twice with dielectric-dependent PBE0, 6 runs (106 atoms): 526 to 1,512 s each on 16 vCPUs (Intel Xeon).", "melt and quench of the insulator on the channel with PET-MAD, 10 runs (287 atoms): 548 to 1,653 s each on 16 vCPUs (AMD EPYC, Intel Xeon).", "r²SCAN relaxation of the stack in our DFT code, 10 runs (377 atoms): 414 to 1,389 s each on 16 vCPUs (Intel Xeon)."]}